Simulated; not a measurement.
{"formula": "La5Co2Zn2", "space_group": "Cmce", "property": "orbital make-up of the electronic states", "method": {"name": "r²SCAN, with Löwdin's projections of the states", "program": "our DFT code", "known_error": "In our tests on 61 crystals, our DFT code and VASP agreed within 0.05 eV on a centre and 1 point on a share nine times in ten, but another choice of orbitals often changes a share by 10 to 60% of itself, and typically moves a centre by 0.1 eV, or by 0.3 for an early metal's d and 0.7 for a metal's p."}, "notes": ["Our DFT code projects the states on free atoms' orbitals, made orthogonal by Löwdin's method, and our own script averages over energy, so counts and shares are approximate.", "A shell's centre is the mean energy of the middle 80% of its filled states, over all its element's atoms, and its marks are the means around their 10% and 90% points. Its count includes its share of the bonds, so a formally empty shell has one too.", "In our tests against measurement (in arXiv:1505.05245 and arXiv:2007.11150), r²SCAN put the d states of Zn and Cd 1.6 to 3.2 eV too high.", "Energies are from the Fermi level, and states are counted down to −12 eV, or −17 for La 5d and Zn 3d. A shell may have gaps between its marks, so its centre is a mean and needn't be a level. Weight in a distant band can pull a mark far out, and the centre too.", "Densities of states are of both spins, and are converged to about 5%, except beside narrow peaks and in dips. Those at the Fermi level are averaged over about 0.1 eV, so beside a steep edge they take in its tail.", "The rest of the states lies in shells that aren't named, such as most elements' outer s, or in no orbital, as between the atoms. Most metals' empty p shells aren't projected on, so their neighbours' counts and shares take in part of that weight.", "The d shell of La is wide enough to take in part of the neighbours' states, so its weight in the filled states and at the Fermi level can be too high.", "The f shell of La is empty in the free atom, so its count is mixed in from other states, and its weight in the filled states and at the Fermi level depends much on the projection.", "The remaining notes are on the crystal's structure and ground state.", "r²SCAN puts the magnetic metals Cr, Fe and Co too low in energy beside many of their compounds, so one that has been made can seem unstable, most of all where that element is among its competing phases."], "values": {"filled_shells": {"La 5d": {"electrons_per_atom": 2.5, "centre_eV": -1.52, "lower_mark_eV": -3.7, "upper_mark_eV": -0.3}, "La 4f": {"electrons_per_atom": 0.2, "centre_eV": -1.13, "lower_mark_eV": -2.5, "upper_mark_eV": -0.3}, "Co 3d": {"electrons_per_atom": 7.9, "centre_eV": -1.42, "lower_mark_eV": -2.1, "upper_mark_eV": -0.6}, "Zn 3d": {"electrons_per_atom": 9.9, "centre_eV": -7.23, "lower_mark_eV": -7.3, "upper_mark_eV": -7.2}}, "states_at_the_fermi_level_per_eV_per_atom": 0.69, "mean_states_per_eV_per_atom_in_ranges_from_the_fermi_level": {"−1.5 to 0 eV": 1.33, "−0.3 to 0 eV": 0.76, "0 to 0.3 eV": 0.83, "0 to 1.5 eV": 0.94}, "shares_at_the_fermi_level_percent": {"La 5d": 57, "Co 3d": 15, "La 4f": 6, "the rest": 22}, "states_at_the_fermi_level_per_eV_per_atom_of_its_element": {"La 5d": 0.71, "La 4f": 0.069, "Co 3d": 0.45, "Zn 3d": 0.008}}, "structure": {"cell": {"a": 15.549, "b": 6.738, "c": 8.935}, "sites": [["La", "4a", 0, 0, 0], ["La", "16g", 0.1224, 0.1306, 0.323], ["Co", "8f", 0, 0.1399, 0.6016], ["Zn", "8d", 0.2063, 0, 0]], "relaxed_in": "r²SCAN", "starting_structure": "a calculated one from the Alexandria database"}, "ground_state": {"method": "r²SCAN", "program": "our DFT code", "energy_above_hull_meV_per_atom": 128, "magnetic_order": "none"}, "notes_on_the_results": {"notes": ["Within 1.5 eV of the Fermi level the density of states, per eV and atom and averaged over about 0.1 eV, is highest (1.82) at −1.40 eV. It stays above half of that from −2.23 to −0.28 eV, which reaches beyond those 1.5 eV. Within 1.5 eV of the Fermi level it is lowest (0.68) at −0.05 eV."]}, "run_times": {"this_property": ["Our DFT code, r²SCAN single point with density of states (18 atoms, 144 k-points, 968-point k-mesh for the density of states): 2.1 min on 16 vCPUs (Intel Xeon)."]}}